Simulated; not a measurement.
{"property": "binding energies and charge levels of a defect pair", "host": "β-Ga₂O₃", "formula": "Ga2O3", "space_group": "C2/m", "defect": "an interstitial H next to an interstitial O", "symbol": "H_i–O_i", "method": "The defects' values and the gaps are calculated by DFT, and not measured. The main ones are the hybrid HSE06's, with PBE0's and r²SCAN's beside them where those were obtained. The program is the DFT code, a plane-wave PAW code, at 420 eV, with one mean-value k-point in each supercell. In every functional the cell is held at r²SCAN's lattice, and the host's sites and the distances between them are r²SCAN's. At each charge r²SCAN relaxed many starts in the small cell (sites, bonds made or broken, spins and random moves), and the best of those in the main cell. HSE06 then relaxed the best few at the charges that might be stable, with further starts where a carrier might settle on one atom. PBE0, whose gap is wider, relaxed HSE06's lowest states again. Charged cells have Kumagai and Oba's correction (Phys. Rev. B 89, 195205), by our own code, with the static permittivity. Band edges are the perfect crystal's in the same functional, a hybrid's from a coarse mesh plus r²SCAN's change to a fine one, and they aren't shifted to the measured gap. As a check of the size, r²SCAN's lowest structures were relaxed again in the large cell. There is no spin–orbit coupling, dispersion term or vibrational energy. Each run's spin is collinear and fixed. Open shells with no net spin were tried only on dangling bonds in a covalent crystal, or where some moments had turned over by themselves. Holes on separate anions were mostly tried only with parallel spins, so their net spin is undecided.", "known_error": "Against 60 measured levels of pairs, most of them in Si and none a deep one in an oxide, this method's HSE06 missed by 0.09 eV on average and by at most 0.42, so close levels or spins may be in the wrong order, and 14 of the 60 came out metastable or at or beyond a band's edge. Against 18 measured binding energies HSE06 missed by 0.21 eV on average and by at most 0.74, nearly always binding too strongly. Other functionals' values weren't checked against measurements. Levels in wide-gap oxides and nitrides are probably less sure, since they move with the share of exact exchange. The large cell moved about 95% of r²SCAN's levels and bindings by 0.09 eV or less, though it tends to move a layered host's further. Searching 61 defects again, with three times the random moves, found a lower state in HSE06 for 5 of them, by 0.2 to 0.5 eV, and at 7 of 183 stable charges.", "definitions": "The two parts are nearest neighbours of their kinds of site, and an interstitial lies beside its partner or on an atom beside it. A binding energy is the separate parts' energy less the pair's, so it's positive where they attract. At a fixed charge the parts share it in the cheapest way that their counted states allow, which may leave a hole (h⁺) or an electron (e⁻) to the crystal. At a given Fermi level each has its own stable charge, and electrons come and go at that level. A neutral defect is the lowest of its neutral state and its charged ones with their carriers given to the crystal, at the band's edge or self-trapped. Each charge has the lowest sites, shape and spin that were found for it, so a level may join states on unlike sites. Levels are thermodynamic. Stable charges, structures and unlabelled values are HSE06's. A level at or just beyond an edge is of a localised state, and may lie inside the real gap, above all where HSE06's is too narrow. Another functional's values are for the same charges, from its own valence band, and may lie outside its own gap. They're left out where no such state was obtained in it, or its lowest isn't counted. A state isn't counted if a carrier has over 30% of its weight spread on the far half of the atoms, so shallow, hydrogen-like levels are missing, and such a donor or acceptor shows as charged across the gap. Nor is one in which the host breaks down at an extreme charge, by joining its anions with more holes than the parts bring or by further atoms leaving their sites, though most that have a milder charge's shape do count, as do most pairs with v_O at +2. Such states weren't searched in full. A state's energy is its cell's less the perfect cell's, with its electrons exchanged at the valence band's top and no reservoir for its atoms. Its nearest atoms are in Å from its middle. An atom's moment is the spin in its share of the cell, which can be a neighbour's dangling bond's. A small v is a vacancy.", "notes_with_values_in_HSE06_unless_they_name_another_method": ["Some of these results are doubtful; see the notes after them."], "band_gap_eV": {"HSE06": 4.18, "PBE0": 4.9, "r2SCAN": 3.03}, "binding_energies": {"at_fixed_charge": [{"reaction": "H_i(+1) + O_i(+1) → H_i–O_i(+2)", "binding_eV": {"HSE06": -0.24, "PBE0": -0.24, "r2SCAN": -0.25, "r2SCAN_in_the_large_cell": -0.25}}, {"reaction": "H_i(+1) + O_i(0) → H_i–O_i(+1)", "binding_eV": {"HSE06": 0.32, "PBE0": 0.32, "r2SCAN": 0.3, "r2SCAN_in_the_large_cell": 0.32}}, {"reaction": "H_i(+1) + O_i(-2) → H_i–O_i(-1)", "binding_eV": {"HSE06": 1.79, "PBE0": 1.8, "r2SCAN": 1.72, "r2SCAN_in_the_large_cell": 1.74}}], "by_fermi_level_in_HSE06": [{"fermi_level": "the host's own trapped hole's", "reaction": "H_i(+1) + O_i(+1) → H_i–O_i(+2)", "doubt": "Undecided, since in HSE06 it would move by -0.3 eV with the rearranged states that aren't counted.", "binding_eV": {"HSE06": -0.24}}, {"fermi_level": "mid-gap", "reaction": "H_i(+1) + O_i(0) → H_i–O_i(+1)", "binding_eV": {"HSE06": 0.32}}, {"fermi_level": "the conduction band's bottom", "reaction": "H_i(+1) + O_i(-2) → H_i–O_i(-1)", "binding_eV": {"HSE06": 1.79}}], "between_neutral_defects_in_HSE06": {"binding_eV": {"HSE06": 1.39}, "with_their_carriers_in_the_crystal": ["H_i(+1)"]}}, "stable_charges_in_HSE06": [2, 1, -1], "charge_transition_levels": [{"transition": "(+2/+1)", "above_valence_band_eV": {"HSE06": 0.89, "PBE0": 1.28, "r2SCAN": 0.08, "r2SCAN_in_the_large_cell": 0.08}, "below_conduction_band_in_HSE06_eV": 3.3}, {"transition": "(+1/-1)", "above_valence_band_eV": {"HSE06": 2.56, "PBE0": 2.95, "r2SCAN": 1.63, "r2SCAN_in_the_large_cell": 1.63}, "below_conduction_band_in_HSE06_eV": 1.63}], "levels_of_metastable_charges_between": [{"transition": "(+1/0)", "above_valence_band_eV": {"HSE06": 3.11, "r2SCAN": 2.02}, "below_conduction_band_in_HSE06_eV": 1.07}, {"transition": "(0/-1)", "above_valence_band_eV": {"HSE06": 2.0, "r2SCAN": 1.25}, "below_conduction_band_in_HSE06_eV": 2.19}], "parts_alone": {"H_i": {"stable_charges_in_HSE06": [1], "charge_transition_levels": [], "levels_at_or_just_beyond_an_edge_in_HSE06": [{"transition": "(+1/-1)", "above_valence_band_eV": {"HSE06": 4.4, "PBE0": 4.79, "r2SCAN": 3.47, "r2SCAN_in_the_large_cell": 3.46}, "below_conduction_band_in_HSE06_eV": -0.21, "below_conduction_band_in_PBE0_eV": 0.12}]}, "O_i": {"stable_charges_in_HSE06": [1, 0, -2], "charge_transition_levels": [{"transition": "(+1/0)", "above_valence_band_eV": {"HSE06": 1.45, "PBE0": 1.84, "r2SCAN": 0.64, "r2SCAN_in_the_large_cell": 0.65}, "below_conduction_band_in_HSE06_eV": 2.73}, {"transition": "(0/-2)", "above_valence_band_eV": {"HSE06": 3.29, "PBE0": 3.69, "r2SCAN": 2.34, "r2SCAN_in_the_large_cell": 2.34}, "below_conduction_band_in_HSE06_eV": 0.89}], "levels_of_metastable_charges_between": [{"transition": "(0/-1)", "above_valence_band_eV": {"HSE06": 3.55, "PBE0": 3.94, "r2SCAN": 2.43, "r2SCAN_in_the_large_cell": 2.43}, "below_conduction_band_in_HSE06_eV": 0.64}, {"transition": "(-1/-2)", "above_valence_band_eV": {"HSE06": 3.04, "PBE0": 3.43, "r2SCAN": 2.25, "r2SCAN_in_the_large_cell": 2.26}, "below_conduction_band_in_HSE06_eV": 1.15}]}}, "states": [{"method": "HSE06", "charge": 2, "stable_for_fermi_levels_eV": [0.0, 0.89], "net_spin_μB": 1, "structure": "One H lies between the sites, with 1 O at 0.98 Å. One O lies 0.88 Å from a 3-fold site of O, with 1 O at 1.30 Å and 1 Ga at 1.97 Å. Those two atoms are 2.89 Å apart. Of the host's other atoms, these have drawn apart: Ga–O from 1.94 to 2.79 Å. Its largest moments, in μB, are 0.52 on O and 0.41 on O.", "energy_eV": {"HSE06": -582.393}, "of_which_Kumagai_Oba_correction_eV": 0.708, "nearest_atoms": ["O 0.39 1.39 -0.10", "H -0.39 -1.39 0.10", "O 0.50 -1.08 -0.15", "O 0.60 2.66 0.06", "O -1.77 -2.28 0.86", "Ga 1.02 0.63 -1.80", "Ga 1.16 -0.81 1.62", "Ga 0.99 -2.48 -1.53", "Ga -2.35 -2.37 -0.90", "Ga 1.26 2.29 1.97", "O -0.94 -2.35 -2.14", "O -0.94 0.64 -2.17", "O -1.88 0.69 0.91", "O 2.12 0.72 1.78", "O 2.79 0.67 -1.08"], "next_state_found": {"method": "HSE06", "higher_by_eV": {"HSE06": 0.16}, "net_spin_μB": 1, "structure": "One H lies between the sites, with 1 O at 0.98 Å. One O lies 0.98 Å from a 3-fold site of O, with 1 O at 1.27 Å, 1 H at 1.67 Å and 1 Ga at 2.03 Å. Those two atoms are 1.67 Å apart. Of the host's other atoms, these have drawn together: Ga–Ga from 3.61 to 2.90 Å. Of the host's other atoms, these have drawn apart: Ga–O from 1.83 to 2.86 Å. Its largest moments, in μB, are 0.47 on O and 0.43 on O."}}, {"method": "HSE06", "charge": 1, "stable_for_fermi_levels_eV": [0.89, 2.56], "net_spin_μB": 0, "structure": "One H lies between the sites, with 1 O at 1.00 Å. One O lies 0.86 Å from a 3-fold site of O, with 1 O at 1.40 Å, 1 H at 1.51 Å and 1 Ga at 1.91 Å. Those two atoms are 1.51 Å apart. Of the host's other atoms, these have drawn apart: Ga–O from 1.94 to 2.74 Å.", "energy_eV": {"HSE06": -581.504}, "of_which_Kumagai_Oba_correction_eV": 0.212, "nearest_atoms": ["H 0.49 0.32 -0.48", "O -0.49 -0.32 0.48", "O 1.44 0.58 -0.66", "O -1.20 -1.49 0.16", "Ga -1.42 0.71 1.78", "Ga 1.91 0.57 1.23", "Ga 1.79 -1.04 -1.99", "O 0.56 0.65 2.48", "Ga -1.70 -1.06 -1.59", "O -0.16 -0.96 -2.60", "O -1.06 2.18 0.53", "Ga 1.74 2.13 -1.95"], "next_state_found": {"method": "HSE06", "higher_by_eV": {"HSE06": 0.06}, "net_spin_μB": 0, "structure": "One H lies between the sites, with 1 O at 1.00 Å. One O lies 0.95 Å from a 3-fold site of O, with 1 O at 1.40 Å, 1 H at 1.53 Å and 1 Ga at 1.86 Å. Those two atoms are 1.53 Å apart. Of the host's other atoms, these have drawn apart: Ga–O from 1.83 to 2.46 Å."}}, {"method": "HSE06", "charge": 0, "stable_for_fermi_levels_eV": null, "net_spin_μB": 1, "structure": "One H lies between the sites, with 1 O at 1.01 Å. One O lies between the sites, with 1 H at 1.01 Å, 3 Ga at 1.92 to 2.42 Å and 3 O at 2.02 to 2.44 Å. One O lies between the sites, with 2 Ga at 1.87 to 1.94 Å, 2 O at 2.02 to 2.32 Å and 1 H at 2.42 Å. A 3-fold site of O is empty, 1.88 Å from the H, 1.18 Å from the O and 1.09 Å from the O. Its largest moments, in μB, are 0.67 on O and 0.24 on O.", "energy_eV": {"HSE06": -578.39}, "of_which_Kumagai_Oba_correction_eV": 0}, {"method": "HSE06", "charge": -1, "stable_for_fermi_levels_eV": [2.56, 4.18], "net_spin_μB": 0, "structure": "One H lies between the sites, with 1 O at 0.99 Å. One O lies between the sites, with 1 H at 0.99 Å, 3 Ga at 1.90 to 2.13 Å and 4 O at 2.28 to 2.38 Å. Those two atoms are 0.99 Å apart.", "energy_eV": {"HSE06": -576.393}, "of_which_Kumagai_Oba_correction_eV": 0.078, "nearest_atoms": ["H -0.49 0.00 0.05", "O 0.49 0.00 -0.05", "O -1.84 0.00 0.09", "Ga 1.50 1.46 0.61", "Ga 1.50 -1.46 0.61", "Ga 1.31 0.00 -2.02", "O 1.33 -1.76 -1.24", "O 1.32 1.76 -1.25", "Ga -1.96 0.00 -1.77", "O 2.63 0.00 1.00", "Ga -1.81 1.57 1.31", "Ga -1.82 -1.57 1.30", "O 0.12 -1.57 1.97", "O 0.13 1.57 1.97"], "next_state_found": {"method": "HSE06", "higher_by_eV": {"HSE06": 0.21}, "net_spin_μB": 0, "structure": "One H lies between the sites, with 1 O at 0.95 Å. One O lies between the sites, with 1 H at 0.95 Å, 2 Ga at 1.92 Å and 6 O at 2.30 to 2.48 Å. Those two atoms are 0.95 Å apart."}}], "search": {"charges_tried": [-3, -2, -1, 0, 1, 2, 3], "r2SCAN_relaxations_in_the_small_cell": 438, "r2SCAN_relaxations_in_the_main_cell": 51, "HSE06_relaxations": 28}, "host_crystal": {"lattice": "relaxed in r²SCAN", "primitive_cell_Å": ["0.0000 3.0389 0.0000", "-1.3883 0.0000 5.6397", "6.1273 -1.5195 0.0024"], "atoms_Å": ["Ga 0.7000 0.0000 1.6630", "Ga 4.0390 1.5195 3.9792", "Ga 3.9246 0.0000 1.0480", "Ga 0.8144 1.5195 4.5941", "O 1.1667 0.0000 3.4363", "O 3.5723 1.5195 2.2059", "O 2.0360 0.0000 0.3591", "O 2.7030 1.5195 5.2830", "O 5.0319 0.0000 4.2674", "O -0.2929 1.5195 1.3748"], "static_permittivity_in_r2SCAN_xx_yy_zz": [10.2, 10.4, 12.2], "supercells": {"small": {"atoms": 80, "nearest_image_Å": 9.5}, "main": {"atoms": 170, "nearest_image_Å": 12.6, "matrix": [[-2, -2, -1], [-4, 1, 0], [1, -1, -2]], "k_point": [0.23, -0.188, -0.083]}, "large": {"atoms": 340, "nearest_image_Å": 16.3}}}, "notes_on_the_results": {"notes_with_values_in_HSE06_unless_they_name_another_method": ["H_i–O_i(0) has more of the host's atoms off their sites than at -1, so its further carriers may be held by the rearranged host as much as by the defect.", "O_i(+2) has a state in which atoms of the host have joined or left their sites to take the further holes, which isn't counted. It would lie under the less positive charges for a Fermi level below 0.57 eV.", "In HSE06 the host traps a hole by itself, 0.24 eV from the band's edge, so a further one that a defect holds no more than 0.05 eV deeper isn't counted."]}, "run_times": ["search of many r²SCAN relaxations, four at a time, in the small cell, 12 runs (81 to 82 atoms): 1,098 to 3,552 s each on 16 vCPUs (AMD EPYC).", "r²SCAN relaxation, in the main cell, 52 runs: 52 to 549 s each on 8 vCPUs (AMD EPYC, Intel Xeon).", "HSE06 band edges, in the primitive cell (10 atoms): 16 s on 32 vCPUs (AMD EPYC).", "r²SCAN band edges, in the primitive cell, 2 runs (10 atoms): 4 to 44 s each on 32 vCPUs (AMD EPYC).", "HSE06 relaxation, in the main cell, 29 runs: 7 to 31 s each on one H100.", "r²SCAN relaxation, in the large cell: 58 s on 32 vCPUs (AMD EPYC).", "r²SCAN relaxation, in the large cell, 4 runs: 7 to 12 s each on one H100.", "PBE0 relaxation, in the main cell, 5 runs: 6 to 10 s each on one H100.", "PBE0 band edges, in the primitive cell (10 atoms): 13 s on 32 vCPUs (AMD EPYC)."]}